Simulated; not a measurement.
{"formula": "La8SnBi3Te4", "space_group": "R-3m", "property": "orbital make-up of the electronic states", "method": {"name": "r²SCAN+rVV10, with Löwdin's projections of the states", "program": "our DFT code", "known_error": "In our tests on 61 crystals, our DFT code and VASP agreed within 0.05 eV on a centre and 1 point on a share nine times in ten, but another choice of orbitals often changes a share by 10 to 60% of itself, and typically moves a centre by 0.1 eV, or by 0.3 for an early metal's d and 0.7 for a metal's p."}, "notes": ["Our DFT code projects the states on free atoms' orbitals, made orthogonal by Löwdin's method, and our own script averages over energy, so counts and shares are approximate.", "A shell's centre is the mean energy of the middle 80% of its filled states, over all its element's atoms, and its marks are the means around their 10% and 90% points. Its count includes its share of the bonds, so a formally empty shell has one too.", "Energies are from the Fermi level, and states are counted down to −12 eV, or −17 for La 5d, Sn 5s, Sn 5p, Bi 6s, Bi 6p, Te 5s and Te 5p. A shell may have gaps between its marks, so its centre is a mean and needn't be a level. Weight in a distant band can pull a mark far out, and the centre too.", "Densities of states are of both spins, and are converged to about 5%, except beside narrow peaks and in dips. Those at the Fermi level are averaged over about 0.1 eV, so beside a steep edge they take in its tail.", "The rest of the states lies in shells that aren't named, such as most elements' outer s, or in no orbital, as between the atoms. Most metals' empty p shells aren't projected on, so their neighbours' counts and shares take in part of that weight.", "The d shell of La is wide enough to take in part of the neighbours' states, so its weight in the filled states and at the Fermi level can be too high.", "The f shell of La is empty in the free atom, so its count is mixed in from other states, and its weight in the filled states and at the Fermi level depends much on the projection.", "These states are calculated without spin–orbit coupling, which would split Bi 6p, Sn 5p and Te 5p."], "structure": {"cell": {"a": 9.276, "c": 22.585}, "sites": [["La", "6c", 0, 0, 0.251], ["La", "18h", 0.1642, 0.8358, 0.0814], ["Sn", "3a", 0, 0, 0], ["Bi", "9e", 0.5, 0, 0], ["Te", "3b", 0, 0, 0.5], ["Te", "9d", 0.5, 0, 0.5]], "relaxed_in": "r²SCAN+rVV10", "starting_structure": "a calculated one from the Alexandria database"}, "values": {"filled_shells": {"La 5d": {"electrons_per_atom": 2.1, "centre_eV": null, "lower_mark_eV": null, "upper_mark_eV": -0.6}, "La 4f": {"electrons_per_atom": 0.2, "centre_eV": -1.89, "lower_mark_eV": -4.1, "upper_mark_eV": -0.2}, "Sn 5s": {"electrons_per_atom": 1.4, "centre_eV": -6.93, "lower_mark_eV": -7.0, "upper_mark_eV": -6.2}, "Sn 5p": {"electrons_per_atom": 3.0, "centre_eV": -1.41, "lower_mark_eV": -2.4, "upper_mark_eV": -1.0}, "Bi 6s": {"electrons_per_atom": 1.6, "centre_eV": -10.83, "lower_mark_eV": -10.9, "upper_mark_eV": -10.8}, "Bi 6p": {"electrons_per_atom": 3.7, "centre_eV": -2.29, "lower_mark_eV": -3.2, "upper_mark_eV": -1.7}, "Te 5s": {"electrons_per_atom": 1.6, "centre_eV": -12.06, "lower_mark_eV": -12.2, "upper_mark_eV": -11.8}, "Te 5p": {"electrons_per_atom": 4.4, "centre_eV": -3.84, "lower_mark_eV": -4.5, "upper_mark_eV": -2.8}}, "states_at_the_fermi_level_per_eV_per_atom": 0.43, "mean_states_per_eV_per_atom_in_ranges_from_the_fermi_level": {"−1.5 to 0 eV": 0.35, "−0.3 to 0 eV": 0.34, "0 to 0.3 eV": 0.46, "0 to 1.5 eV": 1.84}, "shares_at_the_fermi_level_percent": {"La 5d": 72, "La 4f": 13, "Bi 6p": 4, "Te 5p": 4, "Sn 5p": 2, "the rest": 5}, "states_at_the_fermi_level_per_eV_per_atom_of_its_element": {"La 5d": 0.62, "La 4f": 0.11, "Sn 5s": 0.002, "Sn 5p": 0.14, "Bi 6s": 0.002, "Bi 6p": 0.091, "Te 5s": 0.003, "Te 5p": 0.061}}, "ground_state": {"method": "r²SCAN+rVV10", "program": "our DFT code", "energy_above_hull_meV_per_atom": 7, "magnetic_order": "none"}, "notes_on_the_results": {"notes": ["Part of La 5d lies far down, among the s bands, which pull its lower mark down to −7.6 eV, and can pull its centre too, which comes out at −2.66 eV, so neither is given as a value.", "Within 1.5 eV of the Fermi level the density of states, per eV and atom and averaged over about 0.1 eV, is highest (11.02) at the upper end of that range. Within 1.5 eV of the Fermi level it is lowest (0.065) at −0.85 eV."]}, "run_times": {"this_property": ["Our DFT code, r²SCAN+rVV10 single point with density of states (16 atoms, 5×5×5 k-mesh, 9×9×9 k-mesh for the density of states): 95 s on 16 vCPUs (Intel Xeon)."]}}